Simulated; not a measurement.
{"material": "amorphous Al₀.₈Zr₀.₂O₁.₆ on Ge₇Sn", "family": "amorphous insulators on silicon, germanium and other cubic channels", "design": {"channel": "Ge7Sn", "host": "Al", "guest": "Zr", "share": 0.2, "nitrogen": 0}, "what": "one cell of amorphous Al₀.₈Zr₀.₂O₁.₆", "formula": "Al36Zr9O72", "method": "Quenched from the melt with the learned potential PET-MAD, which also gave the vibrations, and relaxed with its cell in r²SCAN (our DFT code). The gap with vibrations is from one snapshot, so its difference from the gap at rest is noisy. A gap is at Γ. It passes over one filled level for every 20 anions, and up to as many empty ones that are spread over fewer than ten atoms. Our DFT code is version 0.2.0, and VASP is version 6.6.1, in our patched build r10. PET-MAD gives forces in two ways, as the gradient of its energy and by a quicker direct prediction, which needn't agree with it. This cell was quenched with the gradient, and the glasses in the method's own check against measurements with the direct forces. The optical permittivity is from r²SCAN in VASP.", "check_against_measurements": {"summary": "This method failed its check, against internal photoemission from one group on 12 channels and photoemission from seven groups on silicon. Between channels, a change in the insulator's conduction edge over the channel's valence edge was 0.68 eV off (root mean square), where 0.5 was allowed and predicting no change gives 0.70. A change of insulator was 0.69 eV off for electrons, against 0.64, and 0.87 for holes, against 0.92. Without silica, both were about twice as far off as predicting no change. Against internal photoemission, the conduction edges of insulators other than silica lay 0.5 eV too low on silicon, on average, and 0.5 eV too high on germanium. Barriers for holes were 0.7 eV too high on average, and Al₂O₃'s and HfO₂'s on silicon 0.9 to 2.3 eV too high. Nine of the alloy channels weren't compared, SiGe among them. The channel's gap, which the barrier for electrons subtracts, is unchecked, as are the density, the permittivity and the bonds.", "properties": {}}, "caveats": ["By our own rule, a cell is partly crystallised if its cations' strongest Bragg peak is over half a perfect crystal's. Glassy ones have 0.15 to 0.4 of it, and some lie between.", "The hybrid's gaps of these glasses can miss those of real films by about 2 eV either way. Silica's is 9.9 eV against a measured 8.9 (Afanas'ev and Stesmans, 2000)."], "quench_ps": 13.8, "partly_crystallised": false, "density_g_cm3": 3.542, "optical_permittivity_zz": 3.012, "gap_ev": {"r2scan": 4.584, "hse06": 5.661, "dielectric_dependent_pbe0": 7.206, "dielectric_dependent_pbe0_with_vibrations": 6.779}, "cations": {"Al": {"anions_around": 4.5, "median_bond_angstrom": 1.811}, "Zr": {"anions_around": 6.222, "median_bond_angstrom": 2.114}}, "largest_force_left_ev_angstrom": 0.052, "structure_from_learned_potential": {"lattice_angstrom": [[11.137, 0.0, 0.0], [0.0, 11.137, 0.0], [0.0, 0.0, 11.137]], "sites_fractional": [["O", 0.1792, 0.8226, 0.1092], ["Al", 0.9569, 0.2987, 0.8434], ["O", 0.238, 0.8505, 0.4689], ["O", 0.5404, 0.8856, 0.1596], ["Al", 0.8185, 0.5878, 0.2018], ["O", 0.2988, 0.6555, 0.6286], ["Zr", 0.3349, 0.4749, 0.6759], ["Zr", 0.7028, 0.2184, 0.9643], ["Al", 0.501, 0.5672, 0.4018], ["O", 0.9848, 0.9254, 0.1813], ["O", 0.3578, 0.7998, 0.245], ["Al", 0.0323, 0.0483, 0.7756], ["O", 0.5807, 0.4178, 0.3475], ["Al", 0.5644, 0.4438, 0.1844], ["O", 0.9922, 0.7624, 0.9551], ["O", 0.2621, 0.4402, 0.8269], ["Al", 0.2824, 0.9711, 0.8251], ["Al", 0.366, 0.7945, 0.5551], ["O", 0.9468, 0.1407, 0.3124], ["Zr", 0.8234, 0.752, 0.9859], ["O", 0.9882, 0.6985, 0.3133], ["O", 0.3796, 0.8986, 0.9287], ["O", 0.7708, 0.9934, 0.2268], ["O", 0.3465, 0.1035, 0.7619], ["O", 0.3896, 0.7011, 0.0458], ["Al", 0.5809, 0.868, 0.7192], ["O", 0.8756, 0.4871, 0.5465], ["O", 0.0409, 0.3778, 0.2055], ["Al", 0.9128, 0.7804, 0.6592], ["O", 0.7399, 0.903, 0.9908], ["O", 0.006, 0.8992, 0.4266], ["Al", 0.6239, 0.6277, 0.7784], ["O", 0.3766, 0.4832, 0.4665], ["O", 0.2832, 0.8696, 0.7004], ["O", 0.3058, 0.2471, 0.9825], ["O", 0.4835, 0.904, 0.5974], ["O", 0.1341, 0.9842, 0.8763], ["Al", 0.6605, 0.2098, 0.509], ["Al", 0.1441, 0.9839, 0.1271], ["O", 0.232, 0.3537, 0.355], ["O", 0.8098, 0.742, 0.1709], ["Zr", 0.403, 0.1705, 0.0992], ["Al", 0.3095, 0.0325, 0.3511], ["Al", 0.0394, 0.4668, 0.0759], ["O", 0.3103, 0.0133, 0.105], ["Al", 0.8663, 0.5186, 0.7037], ["Al", 0.7985, 0.0477, 0.7041], ["Zr", 0.1448, 0.7976, 0.3047], ["O", 0.6688, 0.9874, 0.7648], ["O", 0.8279, 0.1466, 0.0588], ["O", 0.1084, 0.0468, 0.6287], ["O", 0.6734, 0.7476, 0.6629], ["Al", 0.8902, 0.1933, 0.4478], ["O", 0.1179, 0.2178, 0.7914], ["O", 0.8552, 0.7295, 0.51], ["Al", 0.3865, 0.8687, 0.0963], ["Al", 0.9372, 0.5989, 0.4347], ["O", 0.4502, 0.3287, 0.188], ["O", 0.6421, 0.5788, 0.4804], ["O", 0.5038, 0.5147, 0.7414], ["O", 0.8945, 0.6614, 0.7551], ["Al", 0.7247, 0.4391, 0.4444], ["Al", 0.7451, 0.4797, 0.0015], ["O", 0.5121, 0.7461, 0.8074], ["Al", 0.1962, 0.3178, 0.8981], ["Al", 0.1089, 0.9107, 0.5458], ["O", 0.0252, 0.2633, 0.4894], ["O", 0.8293, 0.5254, 0.3412], ["O", 0.0704, 0.7808, 0.6352], ["O", 0.6716, 0.8189, 0.3784], ["Zr", 0.8615, 0.8554, 0.3118], ["O", 0.6322, 0.3622, 0.044], ["Zr", 0.4191, 0.3075, 0.3657], ["O", 0.7187, 0.4993, 0.7397], ["Al", 0.6912, 0.724, 0.5055], ["Al", 0.0304, 0.4028, 0.5677], ["O", 0.0559, 0.3602, 0.9582], ["O", 0.6825, 0.5393, 0.1459], ["O", 0.5369, 0.1763, 0.4087], ["O", 0.2275, 0.7063, 0.867], ["O", 0.7011, 0.6199, 0.924], ["Al", 0.2209, 0.5028, 0.4044], ["O", 0.4506, 0.9669, 0.3733], ["Al", 0.4776, 0.0456, 0.5088], ["Al", 0.4785, 0.1837, 0.729], ["O", 0.8917, 0.5334, 0.068], ["Al", 0.1961, 0.74, 0.7175], ["O", 0.7957, 0.1163, 0.5568], ["Al", 0.1318, 0.7145, 0.9996], ["O", 0.1883, 0.3757, 0.6032], ["O", 0.6394, 0.3543, 0.5704], ["O", 0.3948, 0.2965, 0.6519], ["O", 0.4641, 0.7233, 0.4412], ["Al", 0.6069, 0.3946, 0.7151], ["O", 0.3172, 0.1704, 0.2702], ["O", 0.5885, 0.2646, 0.8082], ["Al", 0.3393, 0.6481, 0.1879], ["O", 0.9721, 0.4014, 0.722], ["O", 0.575, 0.106, 0.0534], ["O", 0.9101, 0.9337, 0.7098], ["O", 0.5642, 0.1239, 0.614], ["Zr", 0.2243, 0.1993, 0.6337], ["O", 0.771, 0.2862, 0.4114], ["O", 0.4612, 0.565, 0.2405], ["Al", 0.5114, 0.8322, 0.3166], ["O", 0.0762, 0.1293, 0.1243], ["O", 0.1496, 0.5775, 0.0719], ["Al", 0.9131, 0.0731, 0.1697], ["O", 0.8178, 0.3583, 0.9097], ["O", 0.3193, 0.1065, 0.4978], ["O", 0.8966, 0.1466, 0.7973], ["Al", 0.3831, 0.7435, 0.8967], ["O", 0.1779, 0.9827, 0.2897], ["Zr", 0.1046, 0.2377, 0.2746], ["Al", 0.6623, 0.9739, 0.1083], ["O", 0.0799, 0.5302, 0.475], ["O", 0.2283, 0.6231, 0.3028]]}, "structure_after_r2scan": {"lattice_angstrom": [[10.819, 0.033, -0.106], [0.033, 11.217, 0.016], [-0.106, 0.016, 11.376]], "sites_fractional": [["O", 0.1834, 0.8284, 0.1021], ["Al", 0.9644, 0.297, 0.8411], ["O", 0.2322, 0.8459, 0.471], ["O", 0.5341, 0.8882, 0.1647], ["Al", 0.8222, 0.584, 0.2043], ["O", 0.2975, 0.6555, 0.628], ["Zr", 0.334, 0.4757, 0.673], ["Zr", 0.7058, 0.2191, 0.9648], ["Al", 0.4981, 0.5686, 0.3964], ["O", 0.986, 0.9232, 0.1859], ["O", 0.3516, 0.7926, 0.2438], ["Al", 0.0235, 0.0369, 0.7706], ["O", 0.5831, 0.4202, 0.3438], ["Al", 0.5635, 0.4441, 0.1823], ["O", 0.9859, 0.7571, 0.959], ["O", 0.2646, 0.4519, 0.8236], ["Al", 0.2843, 0.969, 0.8227], ["Al", 0.365, 0.7922, 0.5557], ["O", 0.9441, 0.1465, 0.3096], ["Zr", 0.8158, 0.7499, 0.0005], ["O", 0.9902, 0.7053, 0.3258], ["O", 0.3797, 0.8985, 0.9315], ["O", 0.767, 0.994, 0.2276], ["O", 0.3509, 0.0975, 0.759], ["O", 0.3909, 0.7029, 0.0461], ["Al", 0.5804, 0.8653, 0.721], ["O", 0.8734, 0.485, 0.5451], ["O", 0.0484, 0.3823, 0.1974], ["Al", 0.9065, 0.7784, 0.6593], ["O", 0.7286, 0.8987, 0.9962], ["O", 0.9927, 0.9149, 0.4305], ["Al", 0.6277, 0.6245, 0.7787], ["O", 0.3775, 0.4841, 0.4654], ["O", 0.2895, 0.8664, 0.7018], ["O", 0.3177, 0.2509, 0.9731], ["O", 0.4877, 0.9003, 0.5937], ["O", 0.1322, 0.9811, 0.8689], ["Al", 0.66, 0.2126, 0.5093], ["Al", 0.1433, 0.9849, 0.1326], ["O", 0.2301, 0.3565, 0.3566], ["O", 0.8092, 0.7383, 0.1795], ["Zr", 0.402, 0.1718, 0.0984], ["Al", 0.3095, 0.0429, 0.3509], ["Al", 0.0511, 0.4716, 0.0723], ["O", 0.3096, 0.0162, 0.1072], ["Al", 0.8712, 0.5156, 0.6999], ["Al", 0.7889, 0.0503, 0.7021], ["Zr", 0.1494, 0.7994, 0.3065], ["O", 0.66, 0.9895, 0.7684], ["O", 0.8297, 0.1376, 0.0565], ["O", 0.1041, 0.0462, 0.6312], ["O", 0.6783, 0.7471, 0.6642], ["Al", 0.8924, 0.1872, 0.4479], ["O", 0.1239, 0.2254, 0.7918], ["O", 0.8522, 0.7286, 0.511], ["Al", 0.3772, 0.8666, 0.0971], ["Al", 0.9364, 0.6019, 0.439], ["O", 0.4497, 0.3277, 0.1865], ["O", 0.6414, 0.5787, 0.4787], ["O", 0.506, 0.5141, 0.7405], ["O", 0.9115, 0.6538, 0.7461], ["Al", 0.7276, 0.4395, 0.4461], ["Al", 0.7494, 0.4773, 0.0024], ["O", 0.5153, 0.7444, 0.8081], ["Al", 0.2062, 0.3262, 0.8912], ["Al", 0.103, 0.9143, 0.5445], ["O", 0.0294, 0.2579, 0.4921], ["O", 0.8326, 0.5247, 0.3419], ["O", 0.0679, 0.7884, 0.6343], ["O", 0.6685, 0.8202, 0.3802], ["Zr", 0.8561, 0.8562, 0.318], ["O", 0.6335, 0.3617, 0.044], ["Zr", 0.4197, 0.3123, 0.3615], ["O", 0.7232, 0.4964, 0.7411], ["Al", 0.6832, 0.7248, 0.5062], ["Al", 0.0291, 0.3988, 0.5653], ["O", 0.0656, 0.3697, 0.9543], ["O", 0.6836, 0.5384, 0.1425], ["O", 0.533, 0.1776, 0.4099], ["O", 0.2265, 0.709, 0.8654], ["O", 0.7052, 0.6163, 0.923], ["Al", 0.2192, 0.5046, 0.4029], ["O", 0.448, 0.967, 0.3756], ["Al", 0.4766, 0.043, 0.5101], ["Al", 0.4849, 0.1781, 0.7299], ["O", 0.8982, 0.5364, 0.0714], ["Al", 0.1954, 0.741, 0.7172], ["O", 0.7956, 0.1143, 0.5556], ["Al", 0.135, 0.7199, 0.9963], ["O", 0.1897, 0.3734, 0.6036], ["O", 0.6376, 0.3557, 0.5696], ["O", 0.3972, 0.2954, 0.6618], ["O", 0.4627, 0.7233, 0.4406], ["Al", 0.6087, 0.3925, 0.7131], ["O", 0.3112, 0.1759, 0.2684], ["O", 0.5999, 0.261, 0.8041], ["Al", 0.3244, 0.6402, 0.177], ["O", 0.9717, 0.3938, 0.7173], ["O", 0.574, 0.1084, 0.0546], ["O", 0.8998, 0.9314, 0.7091], ["O", 0.5662, 0.1238, 0.6111], ["Zr", 0.2226, 0.1981, 0.6358], ["O", 0.7729, 0.2865, 0.4157], ["O", 0.4535, 0.5614, 0.2374], ["Al", 0.5046, 0.8328, 0.3161], ["O", 0.0754, 0.1292, 0.1287], ["O", 0.1672, 0.5852, 0.0765], ["Al", 0.9115, 0.0703, 0.1736], ["O", 0.8248, 0.3555, 0.9152], ["O", 0.3146, 0.1052, 0.498], ["O", 0.8951, 0.1453, 0.7936], ["Al", 0.3873, 0.7451, 0.8998], ["O", 0.1806, 0.9807, 0.2913], ["Zr", 0.1038, 0.2413, 0.2721], ["Al", 0.6561, 0.975, 0.1101], ["O", 0.0804, 0.5285, 0.4782], ["O", 0.2226, 0.6221, 0.3027]]}, "run_times": ["r²SCAN and HSE06 on the channel's crystal in our DFT code (8 atoms): 55 s on 16 vCPUs (Intel Xeon).", "melt and quench of the insulator on the channel with PET-MAD, 10 runs (260 atoms): 1,237 to 2,279 s each on 16 vCPUs (AMD EPYC).", "r²SCAN relaxation of the stack in our DFT code, 10 runs (260 atoms): 225 to 798 s each on 16 vCPUs (AMD EPYC, Intel Xeon).", "melt, quench and vibrations of the glass with PET-MAD, on its energy's gradient, 6 runs (117 atoms): 4,792 to 5,523 s each on 4 vCPUs (AMD EPYC).", "r²SCAN relaxation of the glass in our DFT code, 6 runs (117 atoms): 91 to 323 s each on 16 vCPUs (AMD EPYC, Intel Xeon).", "levels of the glass in our DFT code, once with HSE06 and twice with dielectric-dependent PBE0, 6 runs (117 atoms): 148 to 467 s each on 16 vCPUs (AMD EPYC, Intel Xeon)."]}